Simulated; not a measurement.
{"formula": "Ti4NiZn5", "space_group": "P4/mmm", "property": "relaxed structure and formation energy", "method": {"name": "r²SCAN", "program": "dft", "known_error": "On magnetic metals in our tests, it missed measured formation enthalpies by 0.08 eV per atom and volumes by 2% on average. Its competing phases and elements may have used any of our builds. Put on one zero, their energies agreed within 0.13 meV per atom in nine of ten, but about one magnetic run in fifty ended in another state."}, "notes": ["A learned potential took the relaxation's first steps, and DFT finished it. No distortion of lower symmetry was looked for, except any that an order of spins or orbitals brings, so the crystal may be unstable against one.", "The hull is built from a list of measured and predicted phases of these elements, in the same method. Most of those were relaxed by a learned potential and then loosely by DFT, which in a few left the potential's cell as it was.", "In our tests the cohesive energies of 22 transition metals missed by 0.4 eV per atom on average, and a compound carries its elements' errors in proportion.", "The states at the Fermi level are averaged over about 0.1 eV.", "A label such as Ti1 counts that element's sites, in the structure's order.", "The formation energy is relative to ω-Ti (lower in r²SCAN than its usual form), ferromagnetic fcc Ni and hcp Zn.", "Our list of phases has no other structure of this formula, so none was compared.", "r²SCAN can give a metal moments that are too large, or that the real one lacks, and can choose the wrong order."], "caution": "Some of these results are doubtful; see the notes after them.", "structure": {"cell": {"a": 2.833, "c": 18.203}, "sites": [["Ti", "2g", 0, 0, 0.1835], ["Ti", "2g", 0, 0, 0.3946], ["Ni", "1a", 0, 0, 0], ["Zn", "1d", 0.5, 0.5, 0.5], ["Zn", "2h", 0.5, 0.5, 0.0789], ["Zn", "2h", 0.5, 0.5, 0.2891]], "relaxed_in": "r²SCAN", "before_relaxation": {"source": "a calculated one from the Alexandria database", "space_group": "P4/mmm", "cell": {"a": 3.081, "c": 15.702}, "sites": [["Ti", "2g", 0, 0, 0.1887], ["Ti", "2g", 0, 0, 0.3967], ["Ni", "1a", 0, 0, 0], ["Zn", "1d", 0.5, 0.5, 0.5], ["Zn", "2h", 0.5, 0.5, 0.0831], ["Zn", "2h", 0.5, 0.5, 0.2934]]}}, "values": {"formation_energy_eV_per_atom": -0.248, "energy_above_hull_meV_per_atom": 64, "cohesive_energy_eV_per_atom": 3.32, "band_gap_eV": 0.0, "states_at_fermi_level_per_eV_per_atom": 0.54, "unenhanced_sommerfeld_coefficient_mJ_per_K2_per_mol_of_atoms": 1.27, "density_g_per_cm3": 6.56, "volume_Å3_per_atom": 14.61, "magnetic_order": "ferrimagnetic", "kind_of_order_is_decided_in_this_method": false, "net_moment_μB_per_formula_unit": 0.04, "dimensions_of_bonding": 3, "is_polar": false, "nearest_neighbours_Å": {"Ni–Zn": 2.47, "Ti–Zn": 2.76}, "neighbours": {"Ti1": "8 Zn (4 at 2.76 and 4 at 2.78 Å) and 4 Ti at 2.83 Å [cuboctahedron]", "Ti2": "8 Zn (4 at 2.77 and 4 at 2.78 Å) and 4 Ti at 2.83 Å [cuboctahedron]", "Ni": "8 Zn at 2.47 Å and 4 Ni at 2.83 Å [distorted cuboctahedron]", "Zn1": "8 Ti at 2.77 Å and 4 Zn at 2.83 Å [cuboctahedron]", "Zn2": "4 Ni at 2.47 Å, 4 Ti at 2.76 Å and 5 Zn (4 at 2.83 and 1 at 2.87 Å)", "Zn3": "8 Ti at 2.78 Å and 4 Zn at 2.83 Å [cuboctahedron]"}, "shortest_distances_of_other_pairs_Å": {"Ti–Ni": 3.34}, "lowest_mixture_of_other_formulas": [{"formula": "Ti5Ni2Zn4", "space_group": "Pbam", "share_of_atoms": 0.55, "formation_energy_eV_per_atom": -0.33, "structure_is_from": "Alexandria"}, {"formula": "TiZn2", "space_group": "P6_3/mmc", "share_of_atoms": 0.45, "formation_energy_eV_per_atom": -0.29, "structure_is_from": "the Materials Project"}], "energy_above_that_mixture_meV_per_atom": 64}, "notes_on_the_results": {"notes": ["The crystal's relaxation moved far from the starting structure.", "The magnetic order is undecided, since the lowest states are too close to rank with confidence. Its opposed Ti moments are equal, as in an antiferromagnet, and it counts as ferrimagnetic only because no symmetry relates their sites."]}, "run_times": {"relaxation_and_ground_state": ["The learned potential PET-OMat, first guess at the structure, which DFT may not use (10 atoms): 15 s on 4 vCPUs (AMD EPYC).", "r²SCAN single point, 20 runs: from 11 s (10 atoms, 64 k-points, spin-polarised) to 72 s (20 atoms, 121 k-points, spin-polarised, light settings) on 4 vCPUs (AMD EPYC), summing to 12 min.", "r²SCAN single point, 16 runs (20 atoms, spin-polarised): from 8 s (162 k-points, light settings) to 41 s (128 k-points, light settings) on 16 vCPUs, summing to 3.9 min.", "r²SCAN relaxation, 2 runs (10 atoms, spin-polarised): 12 s (242 k-points, 4 steps) and 28 s (288 k-points, 10 steps) on 16 vCPUs (AMD EPYC).", "r²SCAN single point, 3 runs (20 atoms, 128 k-points, spin-polarised, light settings): 42 to 61 s each on 16 vCPUs, summing to 2.5 min.", "r²SCAN single point with band energies (10 atoms, 576 k-points, bands at 175 k-points, spin-polarised): 16 s on 16 vCPUs (AMD EPYC).", "Together these used 2.8 vCPU-hours."]}}